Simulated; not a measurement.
{"formula": "BaLaCuSi3", "space_group": "Fmmm", "property": "Bader charges", "method": {"name": "r²SCAN, with Bader's analysis of the density", "program": "our DFT code", "known_error": "In our tests on over 100 crystals, our DFT code's and VASP's mean charges of an element differed by 0.01 e in the median, and by about 0.3 e at most, in perchlorates, where our DFT code's match a calculation with all the electrons."}, "notes": ["Sites are numbered by element in the order of the structure's list, and are given only where an element's atoms differ by 0.05 e or more.", "A Bader charge is not an oxidation state: in a salt it's usually smaller, and in an alloy it also counts how the atoms share the space.", "Our own script averages the atoms' charges, and gives any maximum of the density on a bond between two like atoms of a non-metal or metalloid to those atoms.", "Electrons between the atoms, as in an electride, count as an atom's unless the density has a maximum there."], "values": {"mean_charges_e": {"Ba": 1.17, "La": 1.45, "Cu": -0.42, "Si": -0.73}, "charges_of_unlike_sites_e": {"Si1": -0.78, "Si2": -0.71}, "mean_basin_volumes_Å3": {"Ba": 25.7, "La": 24.3, "Cu": 18.9, "Si": 23.4}}, "structure": {"cell": {"a": 8.187, "b": 9.371, "c": 14.485}, "sites": [["Ba", "8f", 0.25, 0.25, 0.25], ["La", "8h", 0, 0.2392, 0], ["Cu", "8i", 0, 0, 0.3346], ["Si", "8i", 0, 0, 0.1623], ["Si", "16n", 0.2444, 0, 0.4188]], "relaxed_in": "r²SCAN", "starting_structure": "a calculated one from the Open Quantum Materials Database"}, "ground_state": {"method": "r²SCAN", "program": "our DFT code", "energy_above_hull_meV_per_atom": 43, "magnetic_order": "none"}, "run_times": {"this_property": ["Our DFT code, r²SCAN single point with Bader charges (12 atoms, 360 k-points): 20 s on 16 vCPUs (AMD EPYC)."]}}